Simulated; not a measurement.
{"formula": "V6MnRh", "space_group": "Amm2", "property": "relaxed structure and formation energy", "method": {"name": "r²SCAN", "program": "dft", "known_error": "On magnetic metals in our tests, it missed measured formation enthalpies by 0.08 eV per atom and volumes by 2% on average. Its competing phases and elements may have used any of our builds. Put on one zero, their energies agreed within 0.13 meV per atom in nine of ten, but about one magnetic run in fifty ended in another state."}, "notes": ["A learned potential took the relaxation's first steps, and DFT finished it. No distortion of lower symmetry was looked for, except any that an order of spins or orbitals brings, so the crystal may be unstable against one.", "The hull is built from a list of measured and predicted phases of these elements, in the same method. Most of those were relaxed by a learned potential and then loosely by DFT, which in a few left the potential's cell as it was.", "In our tests the cohesive energies of 22 transition metals missed by 0.4 eV per atom on average, and a compound carries its elements' errors in proportion.", "The states at the Fermi level are averaged over about 0.1 eV.", "A label such as V1 counts that element's sites, in the structure's order.", "The formation energy is relative to bcc V, antiferromagnetic δ-Mn (lower in r²SCAN than its usual form) and fcc Rh.", "Our list of phases has no other structure of this formula, so none was compared.", "r²SCAN can give a metal moments that are too large, or that the real one lacks, and can choose the wrong order."], "structure": {"cell": {"a": 4.161, "b": 5.935, "c": 8.363}, "sites": [["V", "2a", 0, 0, 0], ["V", "2b", 0.5, 0, 0.2467], ["V", "4d", 0, 0.2421, 0.2474], ["V", "4e", 0.5, 0.2476, 0.4977], ["Mn", "2a", 0, 0, 0.4954], ["Rh", "2b", 0.5, 0, 0.747]], "relaxed_in": "r²SCAN", "before_relaxation": {"source": "a calculated one from the Alexandria database", "space_group": "Amm2", "cell": {"a": 4.171, "b": 5.949, "c": 8.404}, "sites": [["V", "2a", 0, 0, 0], ["V", "2b", 0.5, 0, 0.2475], ["V", "4d", 0, 0.2405, 0.2481], ["V", "4e", 0.5, 0.2468, 0.498], ["Mn", "2a", 0, 0, 0.4962], ["Rh", "2b", 0.5, 0, 0.748]]}}, "values": {"formation_energy_eV_per_atom": -0.205, "energy_above_hull_meV_per_atom": 49, "cohesive_energy_eV_per_atom": 4.79, "band_gap_eV": 0.0, "states_at_fermi_level_per_eV_per_atom": 0.56, "unenhanced_sommerfeld_coefficient_mJ_per_K2_per_mol_of_atoms": 1.33, "density_g_per_cm3": 7.45, "volume_Å3_per_atom": 12.91, "magnetic_order": "ferrimagnetic", "kind_of_order_is_decided_in_this_method": true, "net_moment_μB_per_formula_unit": 0.22, "dimensions_of_bonding": 3, "is_polar": true, "nearest_neighbours_Å": {"V–Mn": 2.52, "V–V": 2.52, "V–Rh": 2.55}, "neighbours": {"V1": "10 V (8 at 2.52 to 2.61 and 2 at 2.93 Å), 2 Rh at 2.97 Å and 2 Mn at 2.97 Å", "V2": "10 V (8 at 2.53 to 2.57 and 2 at 2.93 Å), 2 Mn at 2.94 Å and 2 Rh at 2.97 Å", "V3": "10 V at 2.52 to 3.06 Å, 2 Mn at 2.52 and 2.60 Å and 2 Rh at 2.58 Å", "V4": "2 Mn at 2.55 Å, 2 Rh at 2.55 and 2.58 Å and 10 V (4 at 2.56 to 2.57 and 6 at 2.94 to 3.00 Å)", "Mn": "12 V (8 at 2.52 to 2.60 and 4 at 2.94 to 2.97 Å) and 2 Rh at 2.96 Å", "Rh": "12 V (2 at 2.55, 6 at 2.58 and 4 at 2.97 Å) and 2 Mn at 2.96 Å"}, "lowest_mixture_of_other_formulas": [{"formula": "V7Rh", "space_group": "I4/mmm", "share_of_atoms": 0.5, "formation_energy_eV_per_atom": -0.214, "structure_is_from": "Alexandria"}, {"formula": "VMn", "space_group": "Pm-3m", "share_of_atoms": 0.25, "formation_energy_eV_per_atom": -0.224, "structure_is_from": "the Materials Project"}, {"formula": "V3Rh", "space_group": "Pm-3n", "share_of_atoms": 0.25, "formation_energy_eV_per_atom": -0.365, "structure_is_from": "the Materials Project"}], "energy_above_that_mixture_meV_per_atom": 49}, "run_times": {"relaxation_and_ground_state": ["The learned potential PET-OMat, first guess at the structure, which DFT may not use (8 atoms): 8 s on 4 vCPUs (AMD EPYC).", "r²SCAN single point (8 atoms, 90 k-points, spin-polarised): 57 s on 4 vCPUs (AMD EPYC).", "r²SCAN single point, 2 runs (8 atoms, spin-polarised, light settings): 72 s (512 k-points) and 2.6 min (420 k-points) on 16 vCPUs (AMD EPYC).", "r²SCAN relaxation, 5 runs: from 11 s (8 atoms, 420 k-points, 5 steps) to 77 s (16 atoms, 200 k-points, spin-polarised, 9 steps) on 16 vCPUs (AMD EPYC), summing to 3.2 min.", "r²SCAN single point, 23 runs (8 atoms): from 19 s (420 k-points, light settings) to 44 s (420 k-points, spin-polarised, light settings) on 4 vCPUs (AMD EPYC), summing to 13 min.", "r²SCAN single point, 42 runs (spin-polarised): from 12 s (8 atoms, 420 k-points, light settings) to 35 s (16 atoms, 240 k-points, light settings) on 16 vCPUs (AMD EPYC), summing to 14 min.", "r²SCAN single point, with its SCF unconverged (8 atoms, 512 k-points, spin-polarised, light settings): 7.2 min on 4 vCPUs (AMD EPYC).", "r²SCAN single point with band energies (8 atoms, 864 k-points, bands at 346 k-points, spin-polarised): 41 s on 16 vCPUs (AMD EPYC).", "Together these used 7.3 vCPU-hours."]}}